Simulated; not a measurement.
{"formula": "W3O8", "space_group": "Pbam", "property": "vacancy", "of": {"defect": "O vacancy", "site": ["O", "4g", 0.1134, 0.9883, 0], "charge": 0}, "method": {"name": "r²SCAN+U (U = 3 eV on W) supercell, relaxed in a fixed cell", "program": "dft", "known_error": ""}, "notes": ["It is in an antiferromagnetic supercell of 132 atoms that repeats every 10.4 Å.", "The crystal is a metal, so the vacancy's electrons weren't started on chosen atoms, where a U might hold them.", "With a U, the energy of elemental O has a shift that is fitted to measured formation enthalpies.", "In the compound the chemical potential of O is at most its element's, and wherever it is lower, the vacancy costs less by as much.", "An element's sites are numbered in the order in which the structure lists them.", "The values leave out spin–orbit coupling.", "The remaining notes are on the crystal's structure and ground state.", "A real form can lie above another if it is made at high pressure or temperature. DFT can also misrank two forms, as r²SCAN puts rutile above anatase, and hcp Co above bcc.", "The magnetic orders were compared without spin–orbit coupling, which is strong on W, and can change which is lowest.", "r²SCAN+U can choose the wrong magnetic order, or give one to a crystal that really has none.", "A U can give moments to a compound with one d electron that really has none, as it does the metal SrVO₃, and VO₂, whose ions really pair."], "caution": "The crystal's structure or ground state is in some doubt; see the notes after the results.", "values": {"formation_energy_with_its_atom_put_in_its_element_eV": 5.07, "the_same_with_no_atom_moved_eV": 5.52, "element_as": "O₂'s fitted energy", "change_of_net_moment_muB": 0.1}, "structure": {"cell": {"a": 10.375, "b": 14.235, "c": 3.787}, "sites": [["W", "4g", 0.0299, 0.112, 0], ["W", "4g", 0.1264, 0.6688, 0], ["W", "4g", 0.212, 0.4149, 0], ["O", "4g", 0.0659, 0.3453, 0], ["O", "4g", 0.1134, 0.9883, 0], ["O", "4g", 0.1377, 0.5292, 0], ["O", "4g", 0.1322, 0.8151, 0], ["O", "4g", 0.183, 0.1716, 0], ["O", "4h", 0.0236, 0.1134, 0.5], ["O", "4h", 0.1248, 0.6707, 0.5], ["O", "4h", 0.227, 0.4089, 0.5]], "relaxed_in": "r²SCAN+U (U = 3 eV on W)", "starting_structure": "a calculated one from the Materials Project"}, "ground_state": {"method": "r²SCAN+U", "program": "dft", "energy_above_hull_meV_per_atom": 25, "magnetic_order": "antiferromagnetic"}, "notes_on_the_results": {"notes": ["Of the sites that DFT relaxed, the cheapest is O2.", "Relaxing moves the nearest atoms: 3 W by between 0.11 Å inwards and 0.13 Å outwards.", "The vacancy is set against the supercell relaxed without it, which lies 0.06 eV under the undistorted crystal. A learned potential (PET-OMat) finds the crystal itself ready to distort, as DFT does, so DFT started from the undistorted crystal. Other minima weren't looked for, and one may be lower. Also relaxed: O5, 0.17 eV higher (its largest move is O's 0.21 Å); O6, 0.18 eV higher (its largest move is O's 0.22 Å); O8, 0.24 eV higher (its largest move is O's 0.19 Å); O3, 0.34 eV higher; O1, 0.42 eV higher; O7, 0.47 eV higher; O4, 0.65 eV higher. That comparison is only on the relaxation's coarser k-points.", "The remaining notes are on the crystal's structure and ground state.", "Another structure of this formula, one from the Materials Project in space group Cmmm, lies 11 meV per atom below the crystal.", "The crystal comes out as a metal with its U, which suits insulators: a U favours moments, and an order of charges or orbitals that would open a gap can be missed.", "A U works against bonds between atoms of Mo or W, and favours moments in their place: in our tests with r²SCAN, it removed the pairs of MoO₂'s measured structure, and took the real La₂Mo₂O₇ from 9 to 67 meV per atom above the hull. Here such atoms have moments and lie near enough to bond, so those moments, the structure and any gap may be false, and the crystal may seem more stable than it is."]}, "run_times": {"this_property": ["Choice of a supercell: 1 s on 16 vCPUs (Intel Xeon).", "The learned potential PET-OMat, relaxations of a supercell with a vacancy (131 atoms, 8 defect positions): 6.1 min on 16 vCPUs (AMD EPYC).", "r²SCAN+U relaxation in a fixed cell, 9 runs (12 k-points, spin-polarised): from 7.5 min (132 atoms, 9 steps) to 35 min (131 atoms, 26 steps) on 16 vCPUs (AMD EPYC), summing to 2.7 h.", "r²SCAN+U single point, 4 runs (spin-polarised): from 61 s (44 atoms, 36 k-points) to 4.0 min (131 atoms, 12 k-points) on 16 vCPUs (AMD EPYC), summing to 12 min.", "r²SCAN+U single point, 2 runs (96 k-points, spin-polarised): 10 min (132 atoms) and 13 min (131 atoms) on 32 vCPUs (AMD EPYC).", "Together these used 61 vCPU-hours.", "Its runs, timed or not, include those on the perfect crystal, but not any shared ones behind its element's energy."]}}